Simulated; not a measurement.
{"formula": "CeVO4", "space_group": "I4_1/amd", "property": "the elastic constants, and the bulk, shear and Young's moduli", "method": {"name": "small strains, starting from the crystal as relaxed in r²SCAN+D3", "program": "our DFT code", "run_in": "r²SCAN+D3", "as_run": ["Our DFT code strained the relaxed crystal, in r²SCAN+D3."], "by_quantity": ["bulk modulus: r²SCAN+D3, Hill's mean"], "in_general": "The cell is strained slightly along each independent direction, its atoms are relaxed, and the elastic constants are read from the stresses, in the ground state's own method and magnetic order. The moduli are Hill's means for a dense polycrystal at 0 K. They say how a perfect crystal gives at first, and nothing of when it yields or breaks. Our DFT code, VASP or ABINIT gives the forces and stresses, and our own scripts fit the constants to them. Outside our DFT code they also relax the atoms, and they correct VASP's stress for its cutoff.", "caveats": ["The ground state's runs didn't search the filling of the open d or f shell, so a state of lower energy, perhaps with a gap, may have been missed."]}, "notes": ["Our DFT code strained the relaxed crystal, in r²SCAN+D3."], "caution": "Some of these results are doubtful; see the notes after them.", "structure": {"origin_choice": 2, "cell": {"a": 7.359, "c": 6.454}, "sites": [["Ce", "4a", 0, 0.75, 0.125], ["V", "4b", 0, 0.25, 0.375], ["O", "16h", 0, 0.0706, 0.2056]], "relaxed_in": "r²SCAN+D3", "starting_structure": "a measured one from the Crystallography Open Database"}, "values": {"bulk_modulus_in_GPa": 111, "shear_modulus_in_GPa": 38, "Young's_modulus_in_GPa": 102}, "notes_on_the_results": {"notes": ["Elastic constants in GPa (atoms relaxed under strains of about 2%, x along a and y in the plane of a and b): C₁₁ = 203, C₁₂ = 29.1, C₁₃ = 69.4, C₃₃ = 289, C₄₄ = 39.2, C₆₆ = 7.1.", "A polycrystal, by Hill's mean: bulk modulus 111 GPa, shear modulus 37.8 GPa, Young's modulus 102 GPa, Poisson's ratio 0.35. The crystal is so anisotropic that the mean is only a rough guide, since Reuss's and Voigt's bounds put the shear modulus between 23.2 and 52.3 GPa."]}, "run_times": {"this_calculation": ["Our DFT code, r²SCAN+D3 relaxation in a fixed cell for the elastic constants, 5 runs (12 atoms, 11×11×11 k-mesh, spin-polarised): from 99 s (3 steps) to 8.7 min (7 steps) on 16 vCPUs, summing to 28 min."]}}